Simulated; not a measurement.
{"formula": "La3Ir2Zn3", "space_group": "Cmcm", "property": "Bader charges", "method": {"name": "r²SCAN, with Bader's analysis of the density", "program": "our DFT code", "known_error": "In our tests on over 100 crystals, our DFT code's and VASP's mean charges of an element differed by 0.01 e in the median, and by about 0.3 e at most, in perchlorates, where our DFT code's match a calculation with all the electrons."}, "notes": ["Sites are numbered by element in the order of the structure's list, and are given only where an element's atoms differ by 0.05 e or more.", "A Bader charge is not an oxidation state: in a salt it's usually smaller, and in an alloy it also counts how the atoms share the space.", "Our own script averages the atoms' charges, and gives any maximum of the density on a bond between two like atoms of a non-metal or metalloid to those atoms.", "Electrons between the atoms, as in an electride, count as an atom's unless the density has a maximum there.", "The values leave out spin–orbit coupling."], "values": {"mean_charges_e": {"La": 1.37, "Ir": -1.59, "Zn": -0.31}, "charges_of_unlike_sites_e": {"Zn1": -0.65, "Zn2": -0.14}, "mean_basin_volumes_Å3": {"La": 23.3, "Ir": 26.6, "Zn": 19.5}}, "structure": {"cell": {"a": 4.126, "b": 10.692, "c": 16.467}, "sites": [["La", "4c", 0, 0.1621, 0.25], ["La", "8f", 0, 0.4371, 0.1028], ["Ir", "8f", 0, 0.2695, 0.6167], ["Zn", "4c", 0, 0.8662, 0.25], ["Zn", "8f", 0, 0.161, 0.0327]], "relaxed_in": "r²SCAN", "starting_structure": "a calculated one from the Alexandria database"}, "ground_state": {"method": "r²SCAN", "program": "our DFT code", "energy_above_hull_meV_per_atom": 25, "magnetic_order": "none"}, "run_times": {"this_property": ["Our DFT code, r²SCAN single point with Bader charges (16 atoms, 288 k-points): 26 s on 16 vCPUs (AMD EPYC)."]}}